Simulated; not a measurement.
{"formula": "MnPt2Se6", "space_group": "C2/m", "property": "magnetic ground state among collinear orders", "method": {"name": "r²SCAN+rVV10", "program": "dft", "known_error": "On insulators without a U in our tests, it told rightly whether a magnet has a net moment or is an antiferromagnet in 124 of 135, missed measured ordered moments by 0.4 μB on average, and gave an order to 9 of 22 that really have none. Its competing phases and elements may have used any of our builds. Put on one zero, their energies agreed within 0.13 meV per atom in nine of ten, but about one magnetic run in fifty ended in another state."}, "notes": ["The moments are spins alone, and a site's is that within a sphere whose radius is about 0.4 of its atom's shortest bond.", "A label such as Se1 counts that element's sites, in the structure's order.", "The values with spin–orbit coupling rest on a further run, with no atom moved and the spins started along c. All the others leave it out."], "caution": "Some of these results are doubtful; see the notes after them.", "values": {"magnetic_order": "antiferromagnetic", "kind_of_order_is_decided_in_this_method": true, "net_moment_μB_per_formula_unit": 0.0, "site_moments_μB": {"Mn": [3.27, -3.27], "Se1": [0.07, -0.07], "Se3": [0.12, -0.12]}, "with_spin_orbit": {"sizes_of_spin_moments_μB": {"Mn": 3.27}}, "without_it_on_the_same_k_points": {"sizes_of_spin_moments_μB": {"Mn": 3.27}}, "list_of_orders": [{"order": "the ground state's order (spins opposed in none of the Mn–Mn pairs at 3.65 Å, all at 7.20 Å and none at 8.05 Å)", "energy_meV_per_magnetic_atom": -3.0}, {"order": "spins opposed in none of the Mn–Mn pairs at 3.65 Å, all at 7.20 Å and half at 8.05 Å", "energy_meV_per_magnetic_atom": -1.9}, {"order": "spins opposed in none of the Mn–Mn pairs at 3.65 Å, half at 7.20 Å and none at 8.05 Å", "energy_meV_per_magnetic_atom": -1.5}, {"order": "spins opposed in none of the Mn–Mn pairs at 3.65 Å, all at 7.20 Å and all at 8.05 Å", "energy_meV_per_magnetic_atom": -1.0}, {"order": "parallel spins", "energy_meV_per_magnetic_atom": 0}, {"order": "spins opposed in all of the Mn–Mn pairs at 3.65 Å, all at 7.20 Å and half at 8.05 Å", "energy_meV_per_magnetic_atom": 28}]}, "structure": {"cell": {"a": 15.724, "b": 3.65, "c": 7.182, "beta": 102.51}, "sites": [["Mn", "2a", 0, 0, 0], ["Pt", "4i", 0.3346, 0, 0.6686], ["Se", "4i", 0.1618, 0, 0.0905], ["Se", "4i", 0.1719, 0, 0.5721], ["Se", "4i", 0.4985, 0, 0.7618]], "relaxed_in": "r²SCAN+rVV10", "starting_structure": "a calculated one from the Alexandria database"}, "ground_state": {"method": "r²SCAN+rVV10", "program": "dft", "energy_above_hull_meV_per_atom": 23}, "notes_on_the_results": {"notes": ["By their coarse meshes of k-points, the list's energies can be several meV off.", "Spins are parallel out to 3.65 Å, and opposed in all of the Mn–Mn pairs at 7.18 Å and in none at 7.30 Å. The spins form alternating (001) layers, 7.0 Å apart.", "This is the lowest state found from 14 collinear starts. The list's distances and energies, per Mn, are from rougher runs with fewer k-points, on the structure relaxed from parallel spins. With the two compared states relaxed and with the full k-points, this state lies 2.9 meV per Mn below parallel spins. The list leaves out further states, from +2.9 up.", "The ground state's band edges weren't searched for again with spin–orbit coupling, so its gap with that may be too wide.", "Calculated moments can open a gap as narrow as this crystal's in one that is really a metal, as r²SCAN's do in TaSe₂, though a real gap may also be wider."]}}